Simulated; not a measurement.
{"material": "Fm-3m TiN(100) on Fm-3m YSe(100)", "family": "joints between two conductors", "design": {"substrate": "YSe", "film": "TiN", "fit": 1}, "method": "One abrupt interface between two stoichiometric slabs in vacuum, at 0 K, with the film strained to the substrate. Indices are on the axes of each space group's standard setting. Each crystal was relaxed beforehand in r²SCAN+rVV10 in VASP. The learned potential PET-MAD ranked its faces and endings, and with D3 chose the arrangement, and but for magnetic metals and some other magnets set the film's thinning and inner displacements and each slab's far face, which DFT holds as they are. r²SCAN+rVV10 in our DFT code (PAW, 480 eV, dipole correction) relaxed up to 6 Å on each side of the interface, and the same atoms of each slab alone, for up to three pairs of endings. The values are those of the pair with the highest work of separation less the cost of its two cuts, which is the potential's less what the bare slabs gain in DFT.", "check_against_measurements": {"summary": "The works were compared with published values for 30 pairs. The 6 pairs of solid elements, whose values rest on estimated surface energies, were 0.27 J/m² off (root mean square), but the 24 of a metal on a carbide, nitride or boride, mostly measured as liquid drops and then raised by 28% (the median by which the solid metals' calculated surface energies exceed their liquids' measured surface tensions), were 1.3 J/m² too high on average, and their differences hardly beat predicting none (1.15 against 1.26 J/m²). The work functions of 41 faces, nearly all of elements, were 0.31 eV off, and 0.11 eV too low on average. Works between other compounds, and the distance, are unchecked. About a fifth of the library was added after this comparison: most of its magnets, ordered alloys and semimetals, every crystal of over 24 atoms, and those with Pr, Nd or a noble gas.", "properties": {"work of separation": {"bar": "missed, with an error in a change of 1.18 J/m², against a bar of 0.45 and 1.44 for predicting no change", "least_change_taken_as_resolved": "1.45 J/m²"}, "contact potential": {"bar": "missed, with an error in a change of 0.41 eV, against a bar of 0.30 and 0.82 for predicting no change", "least_change_taken_as_resolved": "0.45 eV"}}}, "warnings": ["Nothing tests how far the two crystals would react in time, or whether this interface could be grown. Other faces, endings or oxygen contents can give very different values."], "substrate": {"formula": "YSe", "space_group": "Fm-3m", "lattice_lengths_A": [5.742, 5.742, 5.742], "face": "(100)", "cells_in_the_ending": 1, "outer_planes_before_relaxing": "YSe, YSe at 2.9 Å", "on_the_relaxed_bare_face": "each element's outermost atom lies at a depth of 0.0 Å for Se and 0.5 Å for Y", "bare_work_function_eV": 2.72}, "film": {"formula": "TiN", "space_group": "Fm-3m", "lattice_lengths_A": [4.233, 4.233, 4.233], "face": "(100)", "cells_in_the_ending": 1, "outer_planes_before_relaxing": "TiN, TiN at 2.1 Å", "on_the_relaxed_bare_face": "each element's outermost atom lies at a depth of 0.0 Å for N and 0.2 Å for Ti", "note": "The lattice lengths are the unstrained crystal's, and the bare levels the strained film's.", "bare_work_function_eV": 2.84}, "fit": "9 cells of TiN(100) on 5 of YSe(100), with [01-1] along [01-3], in 82.4 Å² and 158 atoms; the film is strained by +1.1% and +1.1% in the plane and −0.2% along its normal", "values": {"work_of_separation_J_per_m2": 0.88, "shortest_distance_across_A": 2.52, "contact_potential_eV": 0.12}, "standard_errors": {}, "definitions": {"work_of_separation_J_per_m2": "The energy to part the interface into two relaxed slabs, with the film still strained.", "shortest_distance_across_A": "The shortest distance between an atom of the substrate and one of the film.", "contact_potential_eV": "The film's work function less the substrate's, on the bare faces that join."}, "search": ["the learned potential PET-MAD, with D3's dispersion, relaxed 32 placings, and has a work of separation of 0.87 J/m² for this one", "YSe ends, before relaxing and in one cell of its face, in YSe, YSe at 2.9 Å", "TiN ends, before relaxing and in one cell of its face, in TiN, TiN at 2.1 Å"], "other_endings": [], "bonding": "shortest distance across 2.52 Å (N–Y, the film's atom first); contacts within 1.17 times their covalent radii and 0.7 Å of both atoms' shortest: N–Y 4.9 per nm² at 2.52–2.53 Å, Ti–Se 4.9 per nm² at 3.10 Å, Ti–Y 6.1 per nm² at 3.14–3.33 Å", "structure": {"cell_A": [[4.06, 8.12, 0.0], [-8.12, 4.06, 0.0], [0.0, 0.0, 38.4]], "symbols": "Y Se Y Se Y Se Y Se Y Se Y Se Y Se Y Se Y Se Y Se Y Se Y Se Y Se Y Se Y Se Y Se Y Se Y Se Y Se Y Se Y Se Y Se Y Se Y Se Y Se Ti N Ti N Ti N Ti N Ti N Ti N Ti N Ti N Ti N Ti N Ti N Ti N Ti N Ti N Ti N Ti N Ti N Ti N Ti N Ti N Ti N Ti N Ti N Ti N Ti N Ti N Ti N Ti N Ti N Ti N Ti N Ti N Ti N Ti N Ti N Ti N Ti N Ti N Ti N Ti N Ti N Ti N Ti N Ti N Ti N Ti N Ti N Ti N Ti N Ti N Ti N Ti N Ti N Ti N", "substrate_atoms": 50, "positions_from_the_learned_potential_A": [[-4.06, 4.06, 7.05], [-2.03, 6.09, 6.65], [-2.03, 6.08, 9.62], [-4.06, 4.06, 9.77], [-4.06, 4.06, 12.56], [-2.03, 6.09, 12.56], [-2.03, 6.09, 15.36], [-4.06, 4.07, 15.53], [-3.88, 3.96, 18.62], [-2.02, 6.08, 18.14], [-4.06, 8.12, 7.05], [-2.03, 10.15, 6.65], [-2.03, 10.14, 9.62], [-4.06, 8.12, 9.77], [-4.06, 8.12, 12.56], [-2.03, 10.15, 12.56], [-2.01, 10.15, 15.39], [-4.05, 8.12, 15.53], [-4.14, 7.93, 18.62], [-2.05, 10.23, 18.26], [-4.06, 12.18, 7.05], [-6.09, 6.09, 6.65], [-6.09, 6.08, 9.62], [-4.06, 12.18, 9.77], [0.0, 0.0, 12.56], [-6.09, 6.09, 12.56], [-6.09, 6.11, 15.39], [-8.12, 4.06, 15.36], [-4.06, 12.18, 18.08], [-6.17, 6.06, 18.26], [-0.0, 4.06, 7.05], [2.03, 6.09, 6.65], [2.03, 6.08, 9.62], [-0.0, 4.06, 9.77], [-0.0, 4.06, 12.56], [2.03, 6.09, 12.56], [2.04, 6.08, 15.39], [-0.0, 4.06, 15.53], [0.1, 4.24, 18.62], [2.12, 6.11, 18.26], [-0.0, 8.12, 7.05], [-2.03, 2.03, 6.65], [-2.03, 2.02, 9.62], [-0.0, 8.12, 9.77], [0.0, 8.12, 12.56], [-2.03, 2.03, 12.56], [-2.04, 2.02, 15.39], [0.0, 8.11, 15.53], [-0.18, 8.21, 18.62], [-2.0, 1.94, 18.26], [2.04, 7.43, 31.58], [0.01, 6.75, 31.75], [0.01, 6.75, 29.59], [2.04, 7.43, 29.61], [2.04, 7.43, 27.52], [0.01, 6.75, 27.49], [0.01, 6.75, 25.39], [2.04, 7.43, 25.41], [2.01, 7.43, 23.29], [0.01, 6.74, 23.32], [-0.02, 6.68, 21.35], [2.05, 7.46, 21.17], [-0.67, 2.01, 31.58], [1.36, 9.46, 31.75], [1.36, 9.46, 29.59], [-0.67, 2.01, 29.61], [-0.67, 2.02, 27.52], [1.36, 9.46, 27.49], [1.36, 9.46, 25.37], [-0.67, 2.01, 25.41], [-0.67, 2.04, 23.29], [1.37, 9.47, 23.28], [-2.63, 1.36, 21.24], [-0.64, 2.01, 21.17], [0.69, 4.72, 31.58], [-1.34, 4.05, 31.75], [-1.34, 4.04, 29.59], [0.69, 4.72, 29.61], [0.68, 4.72, 27.52], [-1.34, 4.04, 27.49], [-1.34, 4.04, 25.39], [0.69, 4.72, 25.39], [0.69, 4.69, 23.24], [-1.35, 4.04, 23.32], [-1.42, 4.07, 21.35], [0.63, 4.7, 21.03], [-3.37, 10.13, 31.58], [-5.4, 9.46, 31.75], [-5.4, 9.46, 29.59], [-3.37, 10.13, 29.61], [-3.37, 10.14, 27.52], [-5.4, 9.46, 27.49], [-5.41, 9.46, 25.37], [-3.38, 10.13, 25.41], [-3.38, 10.11, 23.29], [-5.42, 9.46, 23.27], [2.69, 5.47, 21.24], [-3.4, 10.14, 21.17], [-6.08, 4.72, 31.58], [-4.05, 12.17, 31.75], [-4.05, 12.16, 29.59], [-6.08, 4.72, 29.61], [-6.08, 4.72, 27.52], [-4.05, 12.16, 27.49], [-4.05, 12.17, 25.39], [-6.08, 4.72, 25.41], [-6.06, 4.72, 23.29], [-4.05, 12.16, 23.32], [-4.05, 12.16, 21.38], [-6.09, 4.7, 21.17], [-4.73, 7.43, 31.58], [-6.75, 6.75, 31.75], [-6.76, 6.75, 29.59], [-4.73, 7.43, 29.61], [-4.73, 7.43, 27.52], [-6.76, 6.75, 27.49], [-6.76, 6.75, 25.37], [-4.73, 7.43, 25.39], [-4.75, 7.46, 23.25], [-6.75, 6.74, 23.28], [-6.74, 6.68, 21.24], [-4.67, 7.46, 21.03], [-0.67, 8.78, 31.58], [-2.69, 8.11, 31.75], [-2.7, 8.1, 29.59], [-0.67, 8.78, 29.61], [-0.67, 8.78, 27.52], [-2.7, 8.1, 27.49], [-2.7, 8.11, 25.39], [-0.66, 8.78, 25.39], [-0.64, 8.8, 23.25], [-2.69, 8.1, 23.32], [-2.63, 8.08, 21.35], [-0.64, 8.73, 21.03], [-3.37, 3.37, 31.58], [-1.34, 10.81, 31.75], [-1.34, 10.81, 29.59], [-3.37, 3.37, 29.61], [-3.37, 3.37, 27.52], [-1.34, 10.81, 27.49], [-1.35, 10.81, 25.37], [-3.38, 3.36, 25.39], [-3.41, 3.36, 23.24], [-1.35, 10.8, 23.27], [-1.42, 10.78, 21.24], [-3.4, 3.43, 21.03], [-2.02, 6.07, 31.58], [-4.05, 5.4, 31.75], [-4.05, 5.4, 29.59], [-2.02, 6.07, 29.61], [-2.02, 6.08, 27.52], [-4.05, 5.4, 27.49], [-4.06, 5.4, 25.39], [-2.02, 6.07, 25.44], [-2.02, 6.07, 23.36], [-4.05, 5.41, 23.32], [-4.03, 5.47, 21.35], [-2.02, 6.08, 21.29]], "relaxed_positions_A": [[-4.06, 4.06, 7.05], [-2.03, 6.09, 6.65], [-2.03, 6.08, 9.62], [-4.06, 4.06, 9.77], [-4.06, 4.06, 12.56], [-2.03, 6.09, 12.56], [-2.03, 6.09, 15.47], [-4.06, 4.06, 15.51], [-3.91, 3.96, 18.59], [-2.03, 6.08, 18.28], [-4.06, 8.12, 7.05], [-2.03, 10.15, 6.65], [-2.03, 10.14, 9.62], [-4.06, 8.12, 9.77], [-4.06, 8.12, 12.56], [-2.03, 10.15, 12.56], [-2.04, 10.17, 15.46], [-4.06, 8.12, 15.51], [-4.15, 7.97, 18.59], [-2.08, 10.2, 18.31], [-4.06, 12.18, 7.05], [-6.09, 6.09, 6.65], [-6.09, 6.08, 9.62], [-4.06, 12.18, 9.77], [0.0, 0.0, 12.56], [-6.09, 6.09, 12.56], [-6.11, 6.08, 15.46], [-8.12, 4.06, 15.34], [-4.06, 12.18, 18.05], [-6.14, 6.03, 18.31], [-0.0, 4.06, 7.05], [2.03, 6.09, 6.65], [2.03, 6.08, 9.62], [-0.0, 4.06, 9.77], [0.0, 4.06, 12.56], [2.03, 6.09, 12.56], [2.05, 6.1, 15.46], [0.0, 4.06, 15.51], [0.09, 4.2, 18.59], [2.09, 6.14, 18.31], [-0.0, 8.12, 7.05], [-2.03, 2.03, 6.65], [-2.03, 2.02, 9.62], [-0.0, 8.12, 9.77], [0.0, 8.12, 12.56], [-2.03, 2.03, 12.56], [-2.02, 2.01, 15.46], [0.0, 8.12, 15.51], [-0.15, 8.2, 18.59], [-1.97, 1.97, 18.31], [2.04, 7.43, 31.56], [0.01, 6.75, 31.73], [0.01, 6.75, 29.57], [2.04, 7.43, 29.59], [2.03, 7.43, 27.5], [0.01, 6.75, 27.47], [0.02, 6.75, 25.38], [2.04, 7.43, 25.42], [2.02, 7.43, 23.33], [0.01, 6.74, 23.3], [0.0, 6.67, 21.33], [2.04, 7.45, 21.19], [-0.67, 2.02, 31.56], [1.36, 9.46, 31.73], [1.36, 9.46, 29.57], [-0.67, 2.02, 29.59], [-0.67, 2.02, 27.5], [1.36, 9.46, 27.47], [1.35, 9.47, 25.36], [-0.67, 2.01, 25.42], [-0.67, 2.04, 23.33], [1.36, 9.46, 23.27], [-2.64, 1.33, 21.28], [-0.66, 2.01, 21.19], [0.68, 4.72, 31.56], [-1.34, 4.05, 31.73], [-1.35, 4.05, 29.57], [0.68, 4.72, 29.59], [0.68, 4.72, 27.5], [-1.35, 4.05, 27.47], [-1.35, 4.03, 25.38], [0.68, 4.72, 25.4], [0.67, 4.7, 23.3], [-1.36, 4.05, 23.3], [-1.43, 4.05, 21.33], [0.62, 4.68, 21.01], [-3.38, 10.14, 31.56], [-5.4, 9.46, 31.73], [-5.41, 9.46, 29.57], [-3.38, 10.14, 29.59], [-3.38, 10.14, 27.5], [-5.41, 9.46, 27.47], [-5.41, 9.45, 25.36], [-3.38, 10.14, 25.42], [-3.37, 10.12, 23.33], [-5.41, 9.46, 23.27], [2.72, 5.46, 21.28], [-3.39, 10.14, 21.19], [-6.08, 4.72, 31.56], [-4.05, 12.17, 31.73], [-4.05, 12.17, 29.57], [-6.08, 4.72, 29.59], [-6.08, 4.72, 27.5], [-4.05, 12.17, 27.47], [-4.05, 12.17, 25.39], [-6.09, 4.72, 25.42], [-6.06, 4.73, 23.33], [-4.05, 12.17, 23.31], [-4.05, 12.17, 21.38], [-6.09, 4.71, 21.19], [-4.73, 7.43, 31.56], [-6.76, 6.75, 31.73], [-6.76, 6.75, 29.57], [-4.73, 7.43, 29.59], [-4.73, 7.43, 27.5], [-6.76, 6.75, 27.47], [-6.75, 6.76, 25.36], [-4.73, 7.43, 25.4], [-4.72, 7.46, 23.3], [-6.76, 6.75, 23.27], [-6.77, 6.69, 21.27], [-4.67, 7.48, 21.01], [-0.67, 8.78, 31.56], [-2.7, 8.11, 31.73], [-2.7, 8.11, 29.57], [-0.67, 8.78, 29.59], [-0.67, 8.78, 27.5], [-2.7, 8.11, 27.47], [-2.7, 8.12, 25.38], [-0.67, 8.78, 25.4], [-0.64, 8.78, 23.3], [-2.69, 8.11, 23.3], [-2.62, 8.1, 21.33], [-0.62, 8.72, 21.01], [-3.38, 3.37, 31.56], [-1.34, 10.81, 31.73], [-1.35, 10.81, 29.57], [-3.38, 3.37, 29.59], [-3.38, 3.37, 27.5], [-1.35, 10.81, 27.47], [-1.34, 10.81, 25.36], [-3.38, 3.37, 25.4], [-3.41, 3.38, 23.3], [-1.35, 10.81, 23.27], [-1.41, 10.82, 21.28], [-3.42, 3.43, 21.01], [-2.02, 6.08, 31.56], [-4.05, 5.4, 31.73], [-4.05, 5.4, 29.57], [-2.02, 6.08, 29.59], [-2.02, 6.08, 27.5], [-4.05, 5.4, 27.47], [-4.07, 5.4, 25.38], [-2.02, 6.08, 25.43], [-2.02, 6.08, 23.36], [-4.06, 5.41, 23.3], [-4.05, 5.48, 21.33], [-2.02, 6.08, 21.28]], "largest_force_eV_per_A": 0.038}, "run_times": ["structure search with the learned potential PET-MAD and D3 (158 atoms): 137 s on 16 vCPUs (AMD EPYC).", "r²SCAN+rVV10 relaxation of a slab in our DFT code, 3 runs (50 to 158 atoms): 111 to 376 s each on 16 vCPUs (Intel Xeon).", "r²SCAN+rVV10 single point of a slab in our DFT code, 3 runs (50 to 158 atoms): 69 to 331 s each on 16 vCPUs (Intel Xeon)."]}